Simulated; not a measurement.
{"formula": "La4Se7S", "space_group": "P1", "property": "Seebeck coefficient against doping and temperature", "of": {"carriers": "holes"}, "method": {"name": "Boltzmann equation at a constant relaxation time, on HSE06's bands with spin–orbit coupling, as our own script fitted them to its levels and r²SCAN's", "program": "The DFT code and BoltzTraP2 26.3.1", "known_error": "In our tests on 16 doped crystals with gaps under 1 eV in r²SCAN, it missed 66 measured coefficients by 20 μV/K in the median, and nine in ten by under 70."}, "notes": ["BoltzTraP2 interpolated the bands from 609 k-points that symmetry leaves distinct, and misses further points near the edges by about 4 meV.", "Each mass is that of one parabolic band with as many holes and the same conductivity or Seebeck coefficient. Those are of the holes alone, and count the undoped crystal's own among them.", "While one sign of carrier conducts, the coefficient depends on how the relaxation time changes with energy, and not on its length. The second set of values has scattering in proportion to the density of states, which in doped crystals missed measurements by more, nearly always falling short, and sometimes had the wrong sign.", "The highest power factor is sought among the dopings of 10¹⁷ to 10²¹ per cm³ that give the coefficient the carriers' own sign, and leave the Fermi level within 0.5 eV of the gap.", "Doping only moves the Fermi level in the static crystal's bands, which is crude at 10²¹ per cm³. Phonon drag and polarons are left out, and whether the crystal can be so doped or so heated isn't calculated."], "caution": "Some of these results are doubtful; see the notes after them.", "structure": {"cell": {"a": 4.236, "b": 8.482, "c": 8.53, "alpha": 89.85, "beta": 89.99, "gamma": 89.98}, "sites": [["La", "1a", 0, 0, 0], ["La", "1a", 0.0504, 0.5001, 0.9901], ["La", "1a", 0.4929, 0.2509, 0.5527], ["La", "1a", 0.5628, 0.7401, 0.5527], ["Se", "1a", 0.0188, 0.9987, 0.6403], ["Se", "1a", 0.1042, 0.7542, 0.2766], ["Se", "1a", 0.459, 0.9887, 0.2742], ["Se", "1a", 0.5191, 0.2483, 0.9088], ["Se", "1a", 0.5349, 0.7473, 0.9086], ["Se", "1a", 0.5988, 0.49, 0.2709], ["Se", "1a", 0.9531, 0.2584, 0.277], ["S", "1a", 0.0377, 0.499, 0.6393]], "relaxed_in": "r²SCAN+rVV10", "starting_structure": "a calculated one from the Materials Project"}, "values": {"seebeck_coefficient_microvolt_per_K": null}, "ground_state": {"method": "r²SCAN+rVV10", "program": "dft", "energy_above_hull_meV_per_atom": 4, "magnetic_order": "none"}, "notes_on_the_results": {"notes": ["The fit to HSE06's levels misses by more than our check allows. So the figures are only a guide, and aren't counted as this crystal's values.", "The bands are r²SCAN's, corrected by a fit to HSE06's own levels at 62 k-points. Near the edges the fit misses a point that is left out of it by about 37 meV, on average.", "The bands have a gap of 0.54 eV, against a gap of 0.35 eV in r²SCAN with spin–orbit coupling. HSE06 was made self-consistent on a thin k-mesh, which can widen a narrow gap by about 0.05 eV. HSE06 places f bands only roughly, so these results would be unreliable if the narrow f bands of La lay near a band edge, which this calculation doesn't tell.", "Within 0.3 eV of their top, the valence bands have maxima at the zone-boundary point k = (0.5, 0.5, 0.5) (one valley) and at the zone-boundary point k = (0.5, 0.5, 0.5) (one valley, 0.05 eV lower). Here k is in the reciprocal axes of the conventional cell. Valleys with a barrier of under 15 meV between them count as one.", "The undoped crystal's own electrons and holes change the coefficient by 10 μV/K or more up to 10¹⁸ per cm³ at 600 K and up to 10¹⁹ at 900 K, and the second set's often at heavier doping and lower temperature too. Those values hang on the gap, and on giving electrons and holes the same relaxation time.", "The undoped values hang on the gap, and the coefficient above all on the assumption that electrons and holes have the same relaxation time. At 300, 600 and 900 K the two sets disagree even in its sign, so the bands alone don't settle it. At 300 K they hold only for a perfect crystal, since a real one's defects can outnumber so few carriers. At 300 K the coefficient can be tens of μV/K off, since the sums count no state over 18 kT from the Fermi level.", "The values without an axis are for grains of all orientations side by side. In so low a symmetry the axes are the conductivity's principal ones, which are found anew at each doping and temperature. It can conduct under 5% as well along the third as it does at best, so the coefficient there is of little use, and a few carriers of the other sign can set it.", "The remaining notes are on the crystal's structure and ground state.", "In r²SCAN+rVV10, a gap as narrow as this crystal's is often half the real one, or less."]}, "run_times": {"this_property": ["r²SCAN single point (12 atoms, 32 k-points): 3 s on one H100 GPU.", "r²SCAN single point (12 atoms, 126 k-points): 38 s on 4 vCPUs (Intel Xeon Gold 6455B).", "r²SCAN single point with band energies, 2 runs (12 atoms, 72 k-points): 3 s (bands at 8 k-points) and 4 s (bands at 249 k-points) on one H100 GPU.", "r²SCAN single point with band energies, 2 runs (12 atoms, 72 k-points): 70 s (bands at 15 k-points) and 71 s (bands at 32 k-points) on 4 vCPUs (Intel Xeon).", "r²SCAN+SOC single point with band energies, 13 runs (12 atoms, 63 k-points): from 37 s (bands at 14 k-points) to 1.9 min (bands at 88 k-points) on 16 vCPUs (AMD EPYC), summing to 15 min.", "Gaussian-process model of a hybrid's correction to the bands, 5 runs: 2 to 3 s each on 4 vCPUs (AMD EPYC), summing to 11 s.", "HSE06+SOC single point with band energies, 4 runs (12 atoms, 12 k-points, light settings): from 4.9 min (bands at 18 k-points) to 5.7 min (bands at 12 k-points) on 16 vCPUs (AMD EPYC), summing to 21 min.", "BoltzTraP2, band interpolation and Boltzmann transport (12 atoms, 10 bands, 609 irreducible k-points): 30 s on 4 vCPUs (AMD EPYC).", "BoltzTraP2, band interpolation and search for valleys (12 atoms, 10 bands, 609 irreducible k-points): 27 s on 4 vCPUs (AMD EPYC).", "Together these used 9.8 vCPU-hours and 10 s of an H100."]}}